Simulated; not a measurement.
{"formula": "Cd(O2)Cl2", "space_group": "C2/m", "property": "effective masses", "method": {"name": "r²SCAN+rVV10 without spin–orbit coupling or phonons, as the bare bands' conductivity masses, averaged over each edge's carriers at 300 K", "program": "The DFT code and BoltzTraP2 26.3.1"}, "notes": ["The layers lie in the ab plane.", "A carrier's mass is the harmonic mean over directions.", "The distance to the next band is the least at one k-point, among the states within 0.1 eV of the edge.", "The moments are held in their order, which a real crystal may have lost at 300 K. Another order, even of nearly the same energy, can halve or double a heavy mass.", "Values are capped at 50 mₑ. A heavier mass is only rough, and the interpolation's noise can make it far too light.", "The remaining notes are on the crystal's structure and ground state.", "Where the moments lie on non-metals, the gap in r²SCAN+rVV10 can be far narrower than a hybrid functional's.", "r²SCAN+rVV10 can choose the wrong magnetic order, or give one to a crystal that really has none."], "caution": "Some of these results are doubtful; see the notes after them.", "values": {"electron_mass_mₑ": 10, "electron_masses_by_direction_mₑ": {"along b": 4.6, "along a": 13, "normal to the ab plane": "over 50"}, "electron_mass_within_layers_mₑ": 6.9, "electron_density_of_states_mass_mₑ": 9.9, "effective_density_of_conduction_states_at_300_K_per_cm3": 7.9e+20, "distance_to_the_next_conduction_band_of_its_spin_eV": 0.03, "hole_mass_mₑ": 25, "hole_masses_by_direction_mₑ": {"along b": 11, "along a": 39, "normal to the ab plane": "over 50"}, "hole_mass_within_layers_mₑ": 17, "hole_density_of_states_mass_mₑ": 15, "effective_density_of_valence_states_at_300_K_per_cm3": 1.5e+21, "distance_to_the_next_valence_band_of_its_spin_eV": 0.01}, "structure": {"cell": {"a": 6.645, "b": 3.824, "c": 8.503, "beta": 97.4}, "sites": [["Cd", "2a", 0, 0, 0], ["Cl", "4i", 0.3612, 0, 0.1705], ["O", "4i", 0.0801, 0, 0.4737]], "relaxed_in": "r²SCAN+rVV10", "starting_structure": "a calculated one from the Alexandria database"}, "ground_state": {"method": "r²SCAN+rVV10", "program": "dft", "energy_above_hull_meV_per_atom": 6, "magnetic_order": "antiferromagnetic"}, "notes_on_the_results": {"notes": ["Electrons: 4.63 mₑ along b, 13.4 along a and 1600 normal to the ab plane, with a harmonic mean of 10.3. Within the layers the mass runs from 4.63 mₑ along b to 13.4 along a, with a harmonic mean of 6.88. Their density-of-states mass, with all bands and valleys, is 9.95 mₑ. At the edge's own wavevector, the next band of its spin lies 0.14 eV higher. Among the states within 0.1 eV of the edge, that vertical distance falls to about 0.03 eV.", "Holes: 10.7 mₑ along b, 39.0 along a and 1200 normal to the ab plane, with a harmonic mean of 24.9. Within the layers the mass runs from 10.7 mₑ along b to 38.9 along a, with a harmonic mean of 16.7. Their density-of-states mass, with all bands and valleys, is 15.1 mₑ. At the edge's own wavevector, the next band of its spin lies 0.10 eV lower. Among the states within 0.1 eV of the edge, that vertical distance falls to about 0.01 eV.", "The magnetic cell is twice as large as the crystal's primitive cell. That folds the bands, so the next band can be the same one, brought from another wavevector."], "on_the_method": {"known_error": "We have no test on magnets or on bands as narrow as its electrons' and holes', whose masses depend strongly on the functional, and whose real carriers often hop as small polarons."}}, "run_times": {"this_property": ["r²SCAN+rVV10 single point with band energies, 5 runs (10 atoms, 200 k-points, spin-polarised): from 6 s (bands at 69 k-points) to 12 s (bands at 320 k-points) on 16 vCPUs, summing to 46 s.", "BoltzTraP2, band interpolation and Boltzmann transport (10 atoms, 8 bands, 142 irreducible k-points): 7 s on 4 vCPUs (Intel Xeon).", "Together these used 13 vCPU-minutes."]}}